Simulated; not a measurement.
{"formula": "PbSn2Cl6", "space_group": "P2_1/c", "property": "lattice thermal conductivity", "of": {"temperature_K": 300}, "method": {"name": "harmonic phonons by finite displacements in r²SCAN+rVV10", "program": "Our DFT code for the forces and phonopy 4.13 for the interpolation, with our own scripts for the force constants and sums", "known_error": "In our tests of r²SCAN, 11 of 136 crystals with a measured structure had an imaginary mode, and in 7 crystals whose lowest mode was at 20i to 73i cm⁻¹, VASP's lay within 9 cm⁻¹ of it."}, "notes": ["Wavevectors q are in the reciprocal axes of the conventional cell.", "The vibrations are calculated without spin–orbit coupling, which can shift them with such heavy atoms.", "The remaining notes are on the crystal's structure and ground state.", "Without spin–orbit coupling, the gap in r²SCAN+rVV10 of a halide of Tl or Pb is typically about 10% too narrow.", "With spin–orbit coupling a gap in r²SCAN+rVV10 is usually too narrow, so it needn't be nearer the real one than the gap without."], "caution": "Some of these results are doubtful; see the notes after them.", "values": {"conductivity_W_per_m_K": null}, "structure": {"cell": {"a": 7.641, "b": 4.846, "c": 15.166, "beta": 119.6}, "sites": [["Pb", "2a", 0, 0, 0], ["Sn", "4e", 0.3283, 0.0994, 0.8325], ["Cl", "4e", 0.0943, 0.7684, 0.3567], ["Cl", "4e", 0.2919, 0.754, 0.6884], ["Cl", "4e", 0.383, 0.245, 0.0449]], "relaxed_in": "r²SCAN+rVV10", "starting_structure": "a calculated one from the Alexandria database"}, "ground_state": {"method": "r²SCAN+rVV10", "program": "our DFT code", "energy_above_hull_meV_per_atom": 32, "magnetic_order": "none"}, "notes_on_the_results": {"notes": ["No conductivity was calculated, since the Boltzmann equation needs every phonon to be real.", "There are imaginary modes at 4 of the 8 wavevectors that were calculated. The lowest calculated mode is 22i cm⁻¹ at q = (1/2, 0, 1/2). It has 68% of its kinetic energy on Pb and 29% on Cl. Pb moves furthest. So the crystal would probably distort at 0 K, unless zero-point motion prevents it. Heat can make such a structure stable, which harmonic phonons can't show.", "The remaining notes are on the crystal's structure and ground state.", "The crystal's relaxation moved far from the starting structure."]}, "run_times": {"this_property": ["Our DFT code, r²SCAN+rVV10 single point, 132 runs: from 10 s (18 atoms, 48 k-points) to 84 s (36 atoms, 24 k-points) on 16 vCPUs (Intel Xeon), summing to 61 min.", "Our DFT code, r²SCAN DFPT permittivity and Born charges with their ground state (18 atoms, 30 k-points, further k-points of its own for the field's response): 16 s on 16 vCPUs (Intel Xeon).", "phonopy, phonon spectrum and thermal properties from given force constants (18 atoms): 4 s on 4 vCPUs (AMD EPYC).", "phonopy, phonon density of states from given force constants (18 atoms): 2 s on 4 vCPUs (AMD EPYC).", "Together these used 16 vCPU-hours."]}}